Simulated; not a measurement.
{"formula": "Ca3YSn12", "space_group": "P4/mmm", "property": "electric field gradients and quadrupole couplings", "method": {"name": "r²SCAN", "program": "dft", "known_error": "In our tests on 74 crystals, 83 quadrupole couplings of various elements lay typically 10% from the measured ones, and within 25% four times in five, though small ones can be far off."}, "notes": ["The gradients are for atoms at rest. Vzz is the tensor's principal value of largest size. A coupling is the size of eQVzz/h, for the isotope's tabulated quadrupole moment Q (Stone, IAEA, INDC(NDS)-0833, 2021). A site's number counts its element's sites in the structure's order.", "Spin–orbit coupling is left out, which can move the gradients at and beside Sn. In our tests it moved some heavy elements' by next to nothing, and Bi's in Bi₂Se₃ by over half.", "The remaining notes are on the crystal's structure and ground state.", "r²SCAN puts grey tin, the reference for Sn, about 0.1 eV per atom too far below white tin, the metal (against the real difference in Mehl et al., arXiv:2010.07168). So a metal's formation energy can be about 0.1 eV too high for each Sn atom, as our fit to measured intermetallics also finds, with a wide scatter. That changes its energy above the hull only where elemental Sn is a competing phase."], "structure": {"cell": {"a": 4.731, "c": 18.868}, "sites": [["Ca", "1a", 0, 0, 0], ["Ca", "2g", 0, 0, 0.252], ["Y", "1b", 0, 0, 0.5], ["Sn", "1c", 0.5, 0.5, 0], ["Sn", "1d", 0.5, 0.5, 0.5], ["Sn", "2h", 0.5, 0.5, 0.2498], ["Sn", "4i", 0, 0.5, 0.1254], ["Sn", "4i", 0, 0.5, 0.3763]], "relaxed_in": "r²SCAN", "starting_structure": "a calculated one from the Alexandria database"}, "values": {"sites": {"Ca1": {"Vzz_1e21_V_per_m2": -0.03}, "Ca2": {"Vzz_1e21_V_per_m2": 0.17, "asymmetry": 0.0, "Vzz_axis": "along c", "isotope": "43Ca", "quadrupole_coupling_size_MHz": 0.166, "highest_NQR_line_MHz": 0.036}, "Y": {"Vzz_1e21_V_per_m2": -1.03, "asymmetry": 0.0}, "Sn1": {"Vzz_1e21_V_per_m2": 13.3, "asymmetry": 0.0}, "Sn2": {"Vzz_1e21_V_per_m2": 15.5, "asymmetry": 0.0}, "Sn3": {"Vzz_1e21_V_per_m2": 13.5, "asymmetry": 0.0}, "Sn4": {"Vzz_1e21_V_per_m2": 12.9, "asymmetry": 0.02}, "Sn5": {"Vzz_1e21_V_per_m2": 14.8, "asymmetry": 0.01}}}, "ground_state": {"method": "r²SCAN", "program": "dft", "energy_above_hull_meV_per_atom": 56, "magnetic_order": "none"}, "notes_on_the_results": {"notes": ["At Ca1, a coarser mesh of k-points changes the gradient by 17%.", "At Ca2, a coarser mesh of k-points changes the gradient by 10%.", "At Y, Sn1, Sn2, Sn3, Sn4 and Sn5, a coarser mesh of k-points may change the gradient by up to a quarter, or by 0.04 × 10²¹ V/m² where it is small.", "At Ca1 the asymmetry comes out as 0.00, with Vzz along c, and 43Ca's coupling and highest NQR line as 0.033 and 0.007 MHz. Only Vzz is given as a value, and it shows only that the gradient is near zero, since in a metal so small a one may be mostly the k-mesh's noise."]}, "run_times": {"this_property": ["r²SCAN single point with electric field gradients, 2 runs (16 atoms): 10 s (484 k-points) and 10 s (256 k-points) on 16 vCPUs (AMD EPYC)."]}}